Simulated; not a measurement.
{"step": "cyclo[C(CH2)CHCHCHCH]* + O* → cyclo[C(CH)CHCHCHCH]* + OH*", "face": "Rh(100)", "about": "Part of a network of reactions for the thermal atomic layer deposition of Rh on itself. The slab was cut from the crystal at rev-vdW-DF2's lattice (a = 3.811 Å), and is 7.6 Å thick, with its lowest 60% of atoms held. In rev-vdW-DF2 its surface energy is 14% above that of the lowest face that was tried, (111). In rev-vdW-DF2's tests of this slab with Cl, CO and an adatom, a finer k-mesh than the energies' moved an energy of adsorption by up to 0.01 eV (0.6%), a wider cell (where the site was the same) by 0.007 eV (0.4%), and more held layers by 0.02 eV (1.1%), where the percentages are of those energies' mean size.", "method": "Plane-wave PAW DFT in our DFT code. rev-vdW-DF2 made the structures and vibrations, from starts that learned potentials proposed, and r²SCAN+rVV10, optB88-vdW and RPBE are single points on those structures. optB88-vdW is close kin to rev-vdW-DF2, so their agreement shows little, and RPBE has no dispersion, so it binds large fragments too weakly. A star marks what is adsorbed. Each fragment is alone in its cell on a clean face, where a film that grows is crowded and rough. Energies are electronic, with no zero-point energy unless they say so. The slab is Rh80, with its lowest 48 atoms held, in a cell of 1.16 nm² by 22.5 Å, with a dipole correction. Its k-mesh is 2×2 shifted for structures and 3×3 for energies, which are extrapolated from a Gaussian smearing of 0.2 eV. Each energy had a search for lower electronic states. rev-vdW-DF2's also tested for a magnet, and the other methods have spin only where it found one. Wavenumbers are with the slab held still, so by the reduced mass the stretch of a bond to one of its atoms is too low, by up to about half where that atom is much the lighter. Reactants and products are each at their lowest found, and apart, from runs that aren't among those timed here. Atoms count as bonded within 1.22 times the sum of their covalent radii plus 0.1 Å, and hollows of different stacking aren't told apart.", "search": "The learned potential PET-MAD began 18 scans and 40 guesses with the bonds half made, and refined the lowest, which it also tried at 24 other places. Another learned potential climbed from 32 copies of the lowest tops. DFT tried 4 of the lowest paths, and a lower one may exist. Moves between sites and conformers are taken to be faster than the step. One calculator jumped between all these structures, which is the likely cause of any warning on its trajectory's energy.", "known_errors": ["Against 15 barriers of small molecules on Ru, Rh, Ir and NiAl, derived from measurements (three are those of functionals that match molecular beams, one of them RPBE), the mean absolute error was 0.41 eV (46% of the mean size) in rev-vdW-DF2, 0.50 (55%) in r²SCAN+rVV10, 0.35 (39%) in optB88-vdW and 0.16 (18%) in RPBE. On average rev-vdW-DF2 put the 7 from the gas 0.56 eV (77%) too low, the 5 splittings on the surface 0.29 eV (31%) too low and the 3 recombinations 0.28 eV (22%) too high. In rev-vdW-DF2, 29 differences between them of over 0.2 eV (0.87 on average) were 58% off, and 86% had the right sign. So rev-vdW-DF2 missed our pass mark (0.2 eV and 25%, with differences under 50% off and 85% right in sign). RPBE met it. Trends between faces are barely tested. No measured case had a halogen, a precursor or a large ligand, or was on Mo or a silicide.", "A random 162 steps were searched again on PET-MAD alone, about three times as hard and from another seed. In rev-vdW-DF2 its top was over 0.1 eV lower (about 14% of a typical barrier) in 24, and that much higher in 11. Only 10 of the lower ones were converged saddles that lead to the products, and those were at most 0.5 eV lower.", "As a test of the program alone, VASP made r²SCAN+rVV10 single points on the same structures for 1099 steps of smaller fragments without spin. Its barriers differed from our DFT code's by a mean 0.004 eV (0.6% of their mean size), and by at most 0.03."], "outcome": "The top is a saddle that was converged on DFT's forces, with a negative curvature along its mode. DFT relaxations from its two sides gave the structures before and after it. Those could stop at 0.05 eV/Å, so either may be a shelf and no true minimum.", "top_above_the_reactants_eV": {"rev-vdW-DF2": 1.44, "r²SCAN+rVV10": 1.5, "optB88-vdW": 1.52, "RPBE": 1.53, "range": "0.09 eV, 6% of their mean size (0.08 eV without RPBE)"}, "reaction_energy_eV": {"rev-vdW-DF2": 0.26, "r²SCAN+rVV10": 0.26, "optB88-vdW": 0.33, "RPBE": 0.29, "range": "0.07 eV, 25% of their mean size (0.07 eV without RPBE)", "signs": "agree"}, "rates": {"about": "By transition-state theory, at kT/h over the highest in free energy of the top and the two sides, with no tunnelling, diffusion or count of equivalent paths. Where two fragments meet, a constant is per site, and is to be multiplied by both coverages. The adsorbate's atoms vibrate harmonically on a rigid slab, with imaginary modes and those under 50 cm⁻¹ raised to that, which understates the entropy of what is loosely bound.", "°C": [200, 300, 400], "forward": {"rev-vdW-DF2_zero_point_change_to_the_top_eV": -0.17, "rev-vdW-DF2_prefactor_over_the_top_at_300_°C_per_s": "3.1e+12", "log10_rate_constant_per_s": {"rev-vdW-DF2": [-1.0, 1.3, 3.0], "r²SCAN+rVV10": [-1.7, 0.8, 2.6], "optB88-vdW": [-1.9, 0.6, 2.4], "RPBE": [-2.1, 0.5, 2.3], "range": [1.1, 0.8, 0.7], "range_without_RPBE": [0.9, 0.7, 0.6]}}, "backward": {"rev-vdW-DF2_zero_point_change_to_the_top_eV": -0.12, "rev-vdW-DF2_prefactor_over_the_top_at_300_°C_per_s": "8.1e+12", "log10_rate_constant_per_s": {"rev-vdW-DF2": [1.6, 3.6, 5.0], "r²SCAN+rVV10": [1.0, 3.1, 4.5], "optB88-vdW": [1.5, 3.5, 4.9], "RPBE": [1.0, 3.1, 4.5], "range": [0.6, 0.5, 0.5], "range_without_RPBE": [0.6, 0.5, 0.5]}}}, "in_rev-vdW-DF2": {"apart": {"cyclo[C(CH2)CHCHCHCH]*": "C to 1 Rh (×6)", "O*": "O to 4 Rh", "cyclo[C(CH)CHCHCHCH]*": "C to 2 Rh (×2); C to 1 Rh (×4)", "OH*": "O to 2 Rh"}, "along_the_path": {"before": {"eV_against_the_top_on_the_structures_mesh": -1.28, "parting_C1–H2_Å": 1.09, "forming_H2–O13_Å": 2.59, "bonded": "C to 1 Rh (×6); O to 2 Rh"}, "top": {"eV_against_the_top_on_the_structures_mesh": 0.0, "parting_C1–H2_Å": 1.59, "forming_H2–O13_Å": 1.1, "bonded": "C to 2 Rh (×2); C to 1 Rh (×4); O to 2 Rh"}, "after": {"eV_against_the_top_on_the_structures_mesh": -1.09, "parting_C1–H2_Å": 3.34, "forming_H2–O13_Å": 0.98, "bonded": "C to 2 Rh (×2); C to 1 Rh (×4); O to 2 Rh"}}, "at_the_top": {"bonds_to_the_slab_Å": {"C1–Rh(s)": [2.13, 2.31], "C4–Rh(s)": [2.14], "C5–Rh(s)": [2.38, 2.46], "C7–Rh(s)": [2.24], "C9–Rh(s)": [2.18], "C11–Rh(s)": [2.12], "O13–Rh(s)": [2.02, 2.02]}, "own_bonds_Å": {"C1–C4": 1.44, "C4–C5": 1.47, "C5–C7": 1.44, "C7–C9": 1.47, "C4–C11": 1.49, "C9–C11": 1.48}, "bader_charge_e": -0.93, "bader_charges_e": {"C1": -0.36, "C4": -0.07, "C5": -0.11, "C7": -0.09, "C9": -0.09, "C11": -0.1, "O13": -0.91}, "work_function_eV": {"clean": 5.37, "with_it": 4.8}, "d_band_centre_of_the_bonded_atoms_when_clean_eV": -1.69, "largest_move_of_a_slab_atom_Å": 0.11, "wavenumbers_cm-1": "458i 82 103 176 279 297 329 334 350 421 457 538 568 615 620 739 750 761 801 851 860 906 932 968 1003 1024 1148 1161 1189 1220 1263 1310 1313 1366 2692 3020 3045 3089 3106", "structure_Å": "C1 0.00 0.00 1.77; H2 -1.58 -0.12 1.83; H3 0.62 -0.90 2.04; C4 0.63 1.27 2.00; C5 -0.11 2.54 2.06; H6 -1.14 2.59 2.40; C7 0.82 3.63 2.12; H8 0.60 4.60 2.58; C9 2.18 3.09 2.08; H10 3.00 3.57 2.62; C11 2.09 1.62 2.02; H12 2.79 0.99 2.58; O13 -2.64 -0.15 1.55; Rh(s) -0.07 -1.57 0.07; Rh(s) -0.12 1.18 0.00; Rh(s) -0.11 3.89 0.10; Rh(s) 2.59 3.85 0.07; Rh(s) 2.61 1.18 0.02; Rh(s) -2.82 -1.56 0.10; Rh(s) -2.85 1.21 0.07"}}, "run_times": ["a search for a fragment's poses with the learned potential PET-MAD (92 atoms): 626 s on 16 vCPUs (AMD EPYC).", "a search for a step's saddles with the learned potential PET-MAD (93 atoms): 2,101 s on 16 vCPUs (Intel Xeon).", "rev-vdW-DF2 search for a saddle and its ends in our DFT code, with the learned potential PET-MAD choosing the steps, 2 runs (93 atoms): 815 to 1,699 s each on 16 vCPUs (AMD EPYC).", "rev-vdW-DF2 relaxation of a slab in our DFT code (80 atoms): 67 s on 16 vCPUs (Intel Xeon).", "rev-vdW-DF2 single point on a slab in our DFT code, with a search for lower electronic states, 3 runs (80 to 93 atoms): 26 to 531 s each on 16 vCPUs (AMD EPYC).", "r²SCAN+rVV10 single point on a slab in our DFT code, with a search for lower electronic states, 2 runs (80 to 93 atoms): 161 to 309 s each on 16 vCPUs (AMD EPYC, Intel Xeon).", "optB88-vdW single point on a slab in our DFT code, with a search for lower electronic states, 2 runs (80 to 93 atoms): 89 to 98 s each on 16 vCPUs (AMD EPYC, Intel Xeon).", "RPBE single point on a slab in our DFT code, with a search for lower electronic states, 2 runs (80 to 93 atoms): 41 to 80 s each on 16 vCPUs (Intel Xeon).", "searches for saddles and their ends with a learned potential, and not DFT (93 atoms): 18 s on one shared H100.", "rev-vdW-DF2 force constants of an adsorbate by finite differences in our DFT code, 3 runs (93 atoms): 510 to 677 s each on 16 vCPUs (AMD EPYC)."]}